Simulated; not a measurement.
{"formula": "SrRhSi2", "space_group": "P2_1/m", "property": "orbital make-up of the electronic states", "method": {"name": "r²SCAN, with Löwdin's projections of the states", "program": "our DFT code", "known_error": "In our tests on 61 crystals, our DFT code and VASP agreed within 0.05 eV on a centre and 1 point on a share nine times in ten, but another choice of orbitals often changes a share by 10 to 60% of itself, and typically moves a centre by 0.1 eV, or by 0.3 for an early metal's d and 0.7 for a metal's p."}, "notes": ["Our DFT code projects the states on free atoms' orbitals, made orthogonal by Löwdin's method, and our own script averages over energy, so counts and shares are approximate.", "A shell's centre is the mean energy of the middle 80% of its filled states, over all its element's atoms, and its marks are the means around their 10% and 90% points. Its count includes its share of the bonds, so a formally empty shell has one too.", "Energies are from the Fermi level, and states are counted down to −12 eV, or −17 for Si 3p. A shell may have gaps between its marks, so its centre is a mean and needn't be a level. Weight in a distant band can pull a mark far out, and the centre too.", "Densities of states are of both spins, and are converged to about 5%, except beside narrow peaks and in dips. Those at the Fermi level are averaged over about 0.1 eV, so beside a steep edge they take in its tail.", "The rest of the states lies in shells that aren't named, such as most elements' outer s, or in no orbital, as between the atoms. Most metals' empty p shells aren't projected on, so their neighbours' counts and shares take in part of that weight.", "The empty d shell of Sr is projected on for the shares, and not for the counts.", "The d shell of Sr is wide enough to take in part of the neighbours' states, so its weight at the Fermi level can be too high."], "structure": {"cell": {"a": 4.625, "b": 4.05, "c": 8.422, "beta": 101.87}, "sites": [["Sr", "2e", 0.0812, 0.25, 0.1971], ["Rh", "2e", 0.3773, 0.25, 0.6095], ["Si", "2e", 0.4719, 0.25, 0.912], ["Si", "2e", 0.8317, 0.25, 0.5124]], "relaxed_in": "r²SCAN", "starting_structure": "a calculated one from the Alexandria database"}, "values": {"filled_shells": {"Rh 4d": {"electrons_per_atom": 8.5, "centre_eV": -3.34, "lower_mark_eV": -5.5, "upper_mark_eV": -1.5}, "Si 3p": {"electrons_per_atom": 3.0, "centre_eV": -3.35, "lower_mark_eV": -6.9, "upper_mark_eV": -0.9}}, "states_at_the_fermi_level_per_eV_per_atom": 0.35, "mean_states_per_eV_per_atom_in_ranges_from_the_fermi_level": {"−1.5 to 0 eV": 0.4, "−0.3 to 0 eV": 0.33, "0 to 0.3 eV": 0.28, "0 to 1.5 eV": 0.44}, "shares_at_the_fermi_level_percent": {"Si 3p": 38, "Rh 4d": 30, "Sr 4d": 22, "the rest": 10}, "states_at_the_fermi_level_per_eV_per_atom_of_its_element": {"Sr 4d": 0.3, "Rh 4d": 0.41, "Si 3p": 0.26}}, "ground_state": {"method": "r²SCAN", "program": "our DFT code", "energy_above_hull_meV_per_atom": 18, "magnetic_order": "none"}, "notes_on_the_results": {"notes": ["Within 1.5 eV of the Fermi level the density of states, per eV and atom and averaged over about 0.1 eV, is highest (0.63) at the lower end of that range. Within 1.5 eV of the Fermi level it is lowest (0.25) at +0.20 eV."]}, "run_times": {"this_property": ["Our DFT code, r²SCAN single point with density of states, 2 runs (8 atoms, 360 k-points, 1,920-point k-mesh for the density of states): 20 to 24 s each on 16 vCPUs (AMD EPYC).", "Of these, the runs added for the analysis of the shells (methods run: r²SCAN) used 6.4 vCPU-minutes.", "Of these, the runs added for the analysis of the Fermi level (methods run: r²SCAN) used 5.3 vCPU-minutes.", "A calculation may also rest on runs that weren't added for it."]}}